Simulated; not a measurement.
{"material": "amorphous SiO₂/largely crystalline HfO₂ with an oxide layer of 75% Sr and 25% V", "family": "dipole layers between amorphous silica and largely crystalline hafnia", "design": {"dopant": "V", "codopant": "Sr", "share": 75}, "added_cations_1e14_per_cm2": {"Sr": 5.44, "V": 1.81}, "method": "Learned potentials made this structure. NEP89 quenched the two films, and PET-MAD relaxed them, and then, with every mass set to 25 u, melted the middle of the stack at 5000 K, held it at 3200 K for 4.5 ps, cooled it to 1400 K in 9 ps and then to 100 K, and relaxed it. r²SCAN at 500 eV (PAW, Γ point, dipole correction) then relaxed it for up to 12 steps, towards 0.12 eV/Å. Atoms tagged 0 stayed where the potentials put them, and those tagged 2 moved as one body. The undoped stacks' and crystalline oxides' values were calculated beforehand in the DFT code, with the same PAW files. A threshold shift is the vacuum step of a blank, which is the same stack with a layer of HfO₂, less this stack's.", "check_against_measurements": "This method missed its check: for six elements, differences between mean shifts were 0.32 V off, where 0.25 was allowed and predicting no change gives 0.44. That supports a large change's direction, and not its size. The other quantities are unchecked. Measured with Sr alone, in other stacks: the most negative of five caps of unknown dose (Kirsch et al., Applied Physics Letters, 2008), whose shifts were 0.25 to 0.6 V in size (Sivasubramani et al., VLSI Symposium 2007). No measured shift was compared for V.", "limits": "There is no silicon channel, gate metal or fixed charge, and the layer was put at the interface by hand. The potentials have no explicit long-range electrostatics. PET-MAD's energies favour large dipoles more than r²SCAN's do, so it probably exaggerates differences between layers. The slab's free faces can set its gap. The melt's height is fixed by an assumed volume for each oxide, which the added thickness mostly repeats.", "note": "This is one small glass. Its step scatters from glass to glass by 0.6 to 1.2 V, depending on the layer, so only the mean of many is a prediction. A state's shares are as the DFT code divides it among the atoms, and another division would give other shares.", "zero_of_the_shifts": "The blank only adds HfO₂ to HfO₂, which should shift nothing, yet its vacuum step lies 0.26 ± 0.05 V from that of the stack with no layer, for an unknown cause. So the zero of these shifts is unsure by about that much, and those from the blank were mostly more negative than the measured ones.", "threshold_shift_of_all_cells_V": {"mean": -0.966, "standard_error": 0.083, "cells": 128, "mean_from_the_stack_with_no_layer": -0.702}, "r2SCAN": {"vacuum_step_hafnia_less_silica_eV": 0.741, "slab_gap_eV": 1.878, "highest_filled_state_shares": {"O": 0.93, "Si": 0.0, "Hf": 0.04, "Sr": 0.03, "V": 0.0}, "lowest_empty_state_shares": {"O": 0.51, "Si": 0.49, "Hf": 0.0, "Sr": 0.0, "V": 0.0}, "threshold_shift_V": -2.381, "largest_force_left_eV_per_angstrom": 0.086, "dopants": {"Sr": {"effective_coordination_number": 4.52, "oxygen_bond_angstrom": 2.499, "share_of_its_oxygens_on_Si": 0.43, "share_of_its_oxygens_on_Hf": 0.43}, "V": {"effective_coordination_number": 3.66, "oxygen_bond_angstrom": 1.714, "share_of_its_oxygens_on_Si": 0.14, "share_of_its_oxygens_on_Hf": 0.43}}, "Si_O_Si_bridges": 44, "oxygens_on_one_Si": 7, "O_O_bonds": 0}, "HSE06_on_that_structure": {"vacuum_step_hafnia_less_silica_eV": 0.661, "slab_gap_eV": 2.895}, "structure_from_the_learned_potentials": {"cell_angstrom": [10.5, 10.5, 29.0], "elements": "O O Si O Si O Si O O O O Si O Si O O Si O O O O O O Si O O O O Si O O O Si Si Si O O Si O O Si O Si O O Si Si O O Si O Si Si O Si Si O O O O O O O O O O O Si O O Si Si O O Hf Hf O O O Hf Hf O O O O Hf Hf O Hf O Hf Hf O O O O O O O Hf Hf O O O O O O O O O Hf Hf O O O Hf Hf O O Hf O Hf O O O O Hf O Hf Hf O Hf Hf O O O O O Hf O Hf O O O O O Sr O O Sr O Sr O O V Sr V Sr O O Sr O O", "tags": "0000110011101101010100000011000010000101101100111010111101000110010010101112212211121221222121112122111121111221121212222122211122211222121212211111111111111111111", "positions_angstrom": [[2.664, 7.051, 7.332], [5.564, 3.476, 7.804], [6.219, 0.589, 6.834], [2.446, 10.055, 8.744], [2.451, 3.368, 13.459], [6.956, 10.129, 12.605], [6.163, 3.412, 6.303], [1.375, 8.033, 5.3], [8.041, 2.045, 12.97], [6.644, 6.853, 9.874], [10.113, 7.438, 12.276], [8.824, 4.387, 7.121], [3.928, 3.201, 12.772], [5.084, 2.873, 11.65], [7.292, 1.156, 7.946], [0.671, 5.613, 10.674], [5.41, 6.345, 5.81], [4.084, 7.08, 9.719], [6.736, 7.254, 5.501], [9.799, 10.486, 9.144], [0.376, 8.959, 7.551], [8.032, 5.595, 7.801], [9.531, 3.603, 8.362], [0.558, 3.048, 8.384], [3.46, 4.846, 8.382], [6.916, 9.828, 6.099], [4.575, 3.445, 10.232], [5.237, 1.262, 11.546], [0.179, 8.973, 5.953], [4.008, 6.889, 5.116], [3.392, 2.081, 8.404], [5.607, 4.732, 5.486], [0.341, 4.068, 11.125], [7.649, 8.38, 6.291], [3.836, 6.4, 8.26], [9.908, 4.815, 5.981], [5.872, 1.86, 5.837], [8.192, 0.635, 12.14], [5.21, 6.528, 7.408], [0.848, 8.449, 10.167], [8.032, 3.651, 12.52], [7.77, 8.082, 7.902], [5.367, 7.514, 10.715], [9.217, 6.985, 9.739], [9.162, 8.438, 5.654], [3.307, 0.58, 7.782], [7.876, 6.81, 8.876], [8.343, 4.757, 13.634], [9.246, 3.805, 11.367], [0.934, 4.253, 5.875], [2.454, 4.586, 14.475], [4.21, 3.451, 8.668], [8.366, 0.684, 9.1], [4.267, 9.825, 13.158], [0.832, 9.533, 8.948], [5.337, 10.186, 12.057], [0.987, 2.714, 5.254], [5.591, 7.028, 12.206], [1.383, 4.032, 7.405], [1.86, 5.415, 5.242], [4.829, 0.07, 7.53], [0.931, 3.07, 9.939], [7.819, 1.05, 10.517], [2.594, 0.757, 6.327], [7.766, 3.491, 6.322], [6.468, 3.694, 11.972], [0.278, 0.039, 5.446], [2.464, 6.873, 5.712], [5.354, 9.183, 10.727], [0.528, 1.597, 7.635], [10.451, 7.094, 10.768], [1.073, 1.298, 6.105], [1.199, 3.647, 12.423], [7.584, 3.437, 19.901], [6.102, 3.451, 18.391], [2.427, 8.732, 23.464], [0.956, 8.735, 22.07], [0.882, 0.184, 16.37], [8.927, 8.743, 21.863], [2.429, 1.73, 23.463], [8.748, 5.088, 19.738], [9.91, 9.112, 17.953], [2.324, 3.488, 20.027], [1.281, 10.484, 23.884], [9.83, 7.024, 20.037], [2.428, 5.228, 23.461], [10.344, 3.482, 22.348], [4.694, 5.129, 18.108], [7.681, 5.234, 23.448], [3.726, 6.981, 23.833], [5.091, 6.983, 22.358], [3.51, 1.725, 19.776], [3.725, 10.481, 23.838], [6.142, 10.364, 16.46], [2.134, 1.731, 18.238], [2.248, 6.94, 20.032], [8.928, 1.733, 21.866], [4.821, 10.44, 20.222], [0.96, 5.231, 22.065], [5.089, 10.482, 22.36], [3.473, 5.209, 19.741], [10.033, 5.063, 18.221], [10.107, 1.756, 18.292], [6.269, 3.54, 16.438], [3.673, 8.736, 21.877], [7.182, 8.436, 18.604], [0.934, 3.251, 16.405], [10.134, 10.478, 20.204], [7.384, 1.692, 18.12], [6.203, 8.734, 22.064], [5.092, 3.482, 22.357], [5.807, 7.01, 18.125], [10.113, 3.463, 20.234], [6.205, 1.731, 22.071], [4.815, 6.971, 20.12], [10.346, 6.983, 22.346], [3.385, 8.714, 19.754], [8.978, 6.986, 23.816], [6.535, 10.48, 23.882], [7.68, 8.734, 23.449], [8.931, 5.235, 21.862], [8.796, 8.906, 19.65], [1.281, 3.483, 23.884], [8.976, 10.485, 23.826], [3.677, 1.729, 21.877], [2.322, 10.468, 20.02], [0.915, 0.076, 18.553], [1.737, 8.692, 15.076], [7.683, 1.732, 23.453], [10.343, 10.485, 22.35], [3.725, 3.478, 23.833], [0.844, 6.834, 18.517], [8.682, 1.729, 19.708], [6.205, 5.234, 22.063], [6.536, 3.486, 23.878], [1.283, 6.98, 23.879], [4.883, 1.739, 18.334], [8.976, 3.484, 23.819], [6.087, 10.471, 18.421], [3.677, 5.229, 21.877], [0.919, 3.433, 18.561], [0.959, 1.734, 22.068], [6.537, 6.984, 23.877], [4.6, 8.817, 18.154], [9.88, 1.867, 14.871], [9.602, 10.48, 12.21], [7.477, 1.644, 15.69], [1.859, 8.673, 18.218], [4.833, 3.526, 20.22], [4.652, 4.96, 15.538], [7.599, 0.013, 19.946], [4.347, 9.109, 15.554], [7.213, 5.607, 18.621], [5.568, 7.057, 16.167], [0.832, 1.77, 15.57], [1.052, 9.463, 12.879], [0.33, 8.732, 16.02], [7.727, 7.397, 13.249], [2.029, 5.231, 18.181], [2.038, 1.936, 14.227], [0.079, 5.1, 15.04], [9.622, 8.847, 14.92], [0.317, 7.036, 16.512]]}, "structure_after_r2SCAN": {"cell_angstrom": [10.5, 10.5, 29.0], "elements": "O O Si O Si O Si O O O O Si O Si O O Si O O O O O O Si O O O O Si O O O Si Si Si O O Si O O Si O Si O O Si Si O O Si O Si Si O Si Si O O O O O O O O O O O Si O O Si Si O O Hf Hf O O O Hf Hf O O O O Hf Hf O Hf O Hf Hf O O O O O O O Hf Hf O O O O O O O O O Hf Hf O O O Hf Hf O O Hf O Hf O O O O Hf O Hf Hf O Hf Hf O O O O O Hf O Hf O O O O O Sr O O Sr O Sr O O V Sr V Sr O O Sr O O", "tags": "0000110011101101010100000011000010000101101100111010111101000110010010101112212211121221222121112122111121111221121212222122211122211222121212211111111111111111111", "positions_angstrom": [[2.664, 7.051, 7.332], [5.564, 3.476, 7.804], [6.219, 0.589, 6.834], [2.446, 10.055, 8.744], [2.646, 3.422, 13.37], [7.208, 10.208, 12.458], [6.163, 3.412, 6.303], [1.375, 8.033, 5.3], [8.193, 2.127, 12.893], [6.675, 6.803, 9.869], [10.074, 7.417, 12.22], [8.824, 4.387, 7.121], [4.16, 3.256, 12.744], [5.238, 2.896, 11.573], [7.292, 1.156, 7.946], [0.777, 5.656, 10.601], [5.41, 6.345, 5.81], [4.121, 7.104, 9.702], [6.736, 7.254, 5.501], [9.818, 10.473, 9.108], [0.376, 8.959, 7.551], [8.032, 5.595, 7.801], [9.531, 3.603, 8.362], [0.558, 3.048, 8.384], [3.46, 4.846, 8.382], [6.916, 9.828, 6.099], [4.602, 3.464, 10.211], [5.402, 1.291, 11.43], [0.179, 8.973, 5.953], [4.008, 6.889, 5.116], [3.392, 2.081, 8.404], [5.607, 4.732, 5.486], [0.477, 4.123, 11.091], [7.649, 8.38, 6.291], [3.836, 6.4, 8.26], [9.908, 4.815, 5.981], [5.872, 1.86, 5.837], [8.406, 0.753, 12.023], [5.21, 6.528, 7.408], [0.857, 8.443, 10.142], [8.146, 3.726, 12.45], [7.77, 8.082, 7.902], [5.428, 7.515, 10.705], [9.281, 6.957, 9.649], [9.162, 8.438, 5.654], [3.307, 0.58, 7.782], [7.899, 6.807, 8.873], [8.367, 4.812, 13.591], [9.387, 3.901, 11.35], [0.934, 4.253, 5.875], [2.644, 4.643, 14.369], [4.21, 3.451, 8.668], [8.42, 0.728, 9.057], [4.586, 9.867, 13.117], [0.83, 9.534, 8.947], [5.584, 10.229, 11.964], [0.987, 2.714, 5.254], [5.584, 7.022, 12.198], [1.383, 4.032, 7.405], [1.86, 5.415, 5.242], [4.829, 0.07, 7.53], [0.987, 3.08, 9.911], [7.957, 1.234, 10.45], [2.594, 0.757, 6.327], [7.766, 3.491, 6.322], [6.625, 3.731, 11.806], [0.278, 0.039, 5.446], [2.464, 6.873, 5.712], [5.54, 9.182, 10.664], [0.528, 1.597, 7.635], [10.462, 7.083, 10.734], [1.073, 1.298, 6.105], [1.39, 3.709, 12.337], [8.005, 3.331, 19.535], [6.512, 3.341, 18.047], [2.85, 8.625, 23.113], [1.38, 8.628, 21.719], [1.255, 0.085, 16.067], [9.351, 8.636, 21.512], [2.852, 1.623, 23.112], [9.16, 4.98, 19.392], [10.322, 9.01, 17.654], [2.763, 3.382, 19.712], [1.704, 10.376, 23.533], [10.245, 6.909, 19.696], [2.851, 5.121, 23.11], [10.768, 3.374, 21.997], [5.1, 5.065, 17.734], [8.105, 5.126, 23.097], [4.149, 6.874, 23.482], [5.514, 6.875, 22.007], [3.929, 1.616, 19.43], [4.148, 10.374, 23.488], [6.51, 10.185, 16.151], [2.546, 1.627, 17.905], [2.664, 6.852, 19.712], [9.351, 1.625, 21.515], [5.243, 10.318, 19.862], [1.383, 5.124, 21.714], [5.512, 10.375, 22.009], [3.905, 5.116, 19.403], [10.434, 4.945, 17.861], [10.524, 1.651, 17.933], [6.615, 3.427, 16.091], [4.097, 8.629, 21.527], [7.605, 8.306, 18.29], [1.328, 3.204, 16.171], [10.548, 10.379, 19.864], [7.782, 1.576, 17.778], [6.626, 8.626, 21.713], [5.515, 3.374, 22.006], [6.246, 6.894, 17.75], [10.521, 3.361, 19.888], [6.629, 1.623, 21.72], [5.25, 6.854, 19.763], [10.77, 6.875, 21.995], [3.806, 8.597, 19.42], [9.402, 6.878, 23.465], [6.958, 10.373, 23.531], [8.104, 8.626, 23.098], [9.354, 5.127, 21.512], [9.202, 8.799, 19.344], [1.704, 3.375, 23.533], [9.4, 10.378, 23.475], [4.1, 1.622, 21.526], [2.748, 10.351, 19.679], [1.334, -0.03, 18.237], [2.04, 8.564, 14.811], [8.106, 1.624, 23.103], [10.766, 10.378, 22.0], [4.149, 3.371, 23.482], [1.259, 6.732, 18.211], [9.103, 1.624, 19.357], [6.629, 5.126, 21.712], [6.959, 3.379, 23.528], [1.707, 6.872, 23.528], [5.287, 1.619, 17.979], [9.399, 3.377, 23.468], [6.504, 10.347, 18.105], [4.1, 5.121, 21.526], [1.348, 3.336, 18.274], [1.382, 1.626, 21.718], [6.96, 6.877, 23.526], [5.019, 8.657, 17.816], [10.156, 1.903, 14.704], [9.854, 10.695, 12.012], [7.765, 1.488, 15.374], [2.283, 8.56, 17.846], [5.264, 3.434, 19.845], [4.966, 4.862, 15.224], [8.018, -0.091, 19.604], [4.549, 9.024, 15.376], [7.637, 5.489, 18.247], [6.111, 6.958, 15.738], [1.117, 1.718, 15.39], [1.075, 9.358, 12.759], [0.658, 8.642, 15.792], [7.607, 7.309, 13.607], [2.437, 5.135, 17.879], [2.283, 1.943, 14.034], [0.155, 4.955, 15.006], [9.929, 8.864, 14.719], [0.613, 6.942, 16.24]]}, "run_times": ["melt and quench of 2 cells with the learned potential PET-MAD, 64 runs (163 atoms): 2,560 to 5,248 s each on 4 vCPUs (AMD EPYC, Intel Xeon).", "r²SCAN relaxation, 128 runs (163 atoms): 107 to 1,574 s each on 16 vCPUs (AMD EPYC, Intel Xeon).", "HSE06 single point, 4 runs (163 atoms): 439 to 1,027 s each on 16 vCPUs (AMD EPYC, Intel Xeon)."]}